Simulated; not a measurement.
{"formula": "RhPtIn4", "space_group": "P4/mmm", "property": "optical response and colour of a metal", "method": {"name": "r²SCAN", "program": "dft", "known_error": "In our tests on 21 metals, its reflectance near 633 nm missed the measured one by 4 percentage points in the median, but by 19 to 28 in copper, TiN and AuAl₂, and in an earlier test by 38 in VN."}, "notes": ["The spectrum is that of independent particles, without local fields or spin–orbit coupling. The free electrons' damping isn't calculated, but taken as 0.1 eV. The transitions between bands are smeared by 0.1 eV, and their lifetimes, which would smooth peaks and dips, are left out.", "A reflectance is a flat surface's at normal incidence, and the colour is that of its mirror reflection in daylight. They and ε are means over polarisations. The film is free-standing and has that mean ε, and the sunlight is AM1.5G. The sphere is far smaller than the wavelength, and a value for a range is a mean over photon energy. The dip is the lowest clear local minimum from 390 to 750 nm, and its place is only rough.", "The lowest plasmon is taken as the first energy at which ε₁ rises through zero with an ε₂ under 2, or under 5 if that zero is sharp. The strongest peak of energy loss can lie far higher. Over 8 eV ε₁ often grazes zero, so the plasmon can be many eV wide, and another zero could have counted. Its energy hasn't been tested against measurement."], "structure": {"cell": {"a": 4.483, "c": 6.41}, "sites": [["Rh", "1a", 0, 0, 0], ["Pt", "1d", 0.5, 0.5, 0.5], ["In", "4i", 0, 0.5, 0.2449]], "relaxed_in": "r²SCAN", "starting_structure": "a calculated one from the Alexandria database"}, "values": {"unscreened_plasma_energy_of_free_electrons_eV": 7.16, "least_unscreened_plasma_energy_over_polarisations_eV": 6.99, "polarisation_of_plasmon_and_onset": "none, as they are those of the mean ε", "lowest_plasmon_eV": 12.81, "interband_onset_eV": null, "reflectance_percent": {"450 nm": 41, "550 nm": 50, "633 nm": 69, "650 nm": 73}, "permittivity_at_633_nm": {"ε1": -8.4, "ε2": 6.4}, "dip_in_reflectance": {"wavelength_nm": 440, "reflectance_percent": 40}, "interband_ε2": {"0.5 eV": 47, "0.75 eV": 31, "1 eV": 23, "1.25 eV": 14, "1.5 eV": 7.5, "2 eV": 5.9, "3 eV": 13, "5 eV": 4.8}, "plasmonic_quality_−ε1/ε2_at_633_nm": 1.3, "colour_CIELAB": {"L*": 78, "a*": 10, "b*": 12, "C*": 16}, "sunlight_absorbed_by_an_opaque_piece_percent": 27, "daylight_through_a_10_nm_film_percent": 47, "width_of_hyperbolic_range_eV": 0.0, "absorption_of_a_small_sphere_in_water_um2_per_um3": {"400 to 700 nm": 26, "700 to 1350 nm": 2.6}, "mean_interband_ε2_from_800_to_2500_nm": 22}, "ground_state": {"method": "r²SCAN", "program": "dft", "energy_above_hull_meV_per_atom": 22, "magnetic_order": "none"}, "notes_on_the_results": {"notes": ["The free electrons' plasma energy is 7.16 eV (7.2 across c and 7.0 along c). The mean ε₁ first rises through zero at 2.72 eV, but with an ε₂ of 9.3 that is too damped to count as a plasmon. The lowest zero that is sharp, or has little loss, is the plasmon at 12.81 eV.", "Up to 8 eV, the mean ε₂ of the transitions between bands has local peaks of 14 at 3.2 eV, 5.8 at 5.7 eV and 5.0 at 7.2 eV. It is already over 1 at 0.3 eV, the lowest energy that is looked at, so no onset is given. A clear window, in which it stays under 1 just above the plasmon, is looked for only where the plasmon lies under 5 eV.", "At 633 nm, depending on the polarisation, it reflects 72% across c and 63% along c, a contrast of 9 points.", "Between 0.5 and 5 eV, a small sphere of it in water absorbs with its most prominent peak at 4.44 eV, where its cross-section for each volume is 110 μm² per μm³ and ε is −2.6 + 4.0i. The sphere's plasmon needs ε₁ near −3.5 and a small ε₂.", "From 2.68 eV to 2.79 eV, ε₁ is negative for one polarisation and positive for another, and that is the widest of several such stretches. But to count as hyperbolic it has to be larger in size than ε₂ in both, and no such range is 0.05 eV wide. Within that stretch it comes nearest at 2.74 eV, where ε is 0.55 + 9.0i across c and −0.58 + 10i along c."]}, "run_times": {"this_property": ["r²SCAN single point with independent-particle optics (6 atoms, 490 k-points, 245-point k-mesh for the optics, 94 bands, k·p interpolation between the k-points): 33 s on 4 vCPUs (Intel Xeon)."]}}